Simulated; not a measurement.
{"material": "amorphous SiO₂/largely crystalline HfO₂ with an oxide layer of 50% La and 50% Mo", "family": "dipole layers between amorphous silica and largely crystalline hafnia", "design": {"dopant": "La", "codopant": "Mo", "share": 50}, "added_cations_1e14_per_cm2": {"La": 3.63, "Mo": 3.63}, "method": "Learned potentials made this structure. NEP89 quenched the two films, and PET-MAD relaxed them, and then, with every mass set to 25 u, melted the middle of the stack at 5000 K, held it at 3200 K for 4.5 ps, cooled it to 1400 K in 9 ps and then to 100 K, and relaxed it. r²SCAN at 500 eV (PAW, Γ point, dipole correction) then relaxed it for up to 12 steps, towards 0.12 eV/Å. Atoms tagged 0 stayed where the potentials put them, and those tagged 2 moved as one body. The undoped stacks' and crystalline oxides' values were calculated beforehand in the DFT code, with the same PAW files. A threshold shift is the vacuum step of a blank, which is the same stack with a layer of HfO₂, less this stack's.", "check_against_measurements": "This method missed its check: for six elements, differences between mean shifts were 0.32 V off, where 0.25 was allowed and predicting no change gives 0.44. That supports a large change's direction, and not its size. The other quantities are unchecked. No measured shift was compared for Mo.", "limits": "There is no silicon channel, gate metal or fixed charge, and the layer was put at the interface by hand. The potentials have no explicit long-range electrostatics. PET-MAD's energies favour large dipoles more than r²SCAN's do, so it probably exaggerates differences between layers. The slab's free faces can set its gap. The melt's height is fixed by an assumed volume for each oxide, which the added thickness mostly repeats.", "note": "This is one small glass. Its step scatters from glass to glass by 0.6 to 1.2 V, depending on the layer, so only the mean of many is a prediction. A state's shares are as the DFT code divides it among the atoms, and another division would give other shares.", "zero_of_the_shifts": "The blank only adds HfO₂ to HfO₂, which should shift nothing, yet its vacuum step lies 0.26 ± 0.05 V from that of the stack with no layer, for an unknown cause. So the zero of these shifts is unsure by about that much, and those from the blank were mostly more negative than the measured ones.", "threshold_shift_of_all_cells_V": {"mean": -0.446, "standard_error": 0.066, "cells": 127, "mean_from_the_stack_with_no_layer": -0.179}, "r2SCAN": {"vacuum_step_hafnia_less_silica_eV": -2.058, "slab_gap_eV": 1.857, "highest_filled_state_shares": {"O": 0.95, "Si": 0.02, "Hf": 0.01, "La": 0.01, "Mo": 0.0}, "lowest_empty_state_shares": {"O": 0.38, "Si": 0.0, "Hf": 0.04, "La": 0.01, "Mo": 0.57}, "threshold_shift_V": 0.487, "largest_force_left_eV_per_angstrom": 0.08, "dopants": {"La": {"effective_coordination_number": 5.83, "oxygen_bond_angstrom": 2.446, "share_of_its_oxygens_on_Si": 0.35, "share_of_its_oxygens_on_Hf": 0.52}, "Mo": {"effective_coordination_number": 4.52, "oxygen_bond_angstrom": 1.826, "share_of_its_oxygens_on_Si": 0.11, "share_of_its_oxygens_on_Hf": 0.58}}, "Si_O_Si_bridges": 43, "oxygens_on_one_Si": 10, "O_O_bonds": 0}, "structure_from_the_learned_potentials": {"cell_angstrom": [10.5, 10.5, 30.0], "elements": "O Si Si O O Si Si O O Si O O O O O O Si Si O O O O O Si O O O O O Si O O Si Si Si O O O O O Si O Si O O Si O Si O O O O O O Si Si Si O Si O Si O O O O O Si Si Si O O O O O O O Hf O O Hf Hf O Hf O Hf O O Hf O O O Hf O O Hf O Hf O O Hf O O O O Hf O O O Hf Hf O O O Hf O Hf O Hf O O O Hf O Hf O Hf O O O Hf O O Hf O O Hf O Hf O O O Hf O O O O O O O La Mo O La Mo Mo O La O O O La O Mo O O O O O O O", "tags": "01110110100100100000110011110000010110001101001101000110001101001101100012212112121121211212222111121122221221122221211121122112121112212211212211111111111111111111111111", "positions_angstrom": [[3.617, 1.126, 7.321], [10.438, 2.769, 10.857], [8.139, 1.239, 11.754], [8.049, 0.81, 10.187], [2.63, 7.328, 5.494], [7.337, 6.755, 11.877], [2.638, 1.63, 11.302], [6.095, 4.151, 5.731], [7.771, 8.262, 12.262], [1.507, 3.139, 6.117], [9.418, 0.23, 5.948], [1.779, 8.39, 9.769], [2.141, 4.634, 5.878], [0.182, 6.115, 5.94], [5.967, 2.988, 10.172], [10.441, 2.784, 5.785], [6.279, 2.517, 5.922], [1.749, 6.162, 6.27], [7.219, 9.412, 6.8], [8.988, 1.961, 7.871], [5.931, 6.018, 15.989], [1.747, 2.615, 17.354], [2.459, 2.173, 5.22], [8.832, 9.543, 6.901], [5.72, 3.867, 12.768], [2.485, 0.093, 11.787], [0.417, 6.486, 10.792], [4.341, 8.834, 10.755], [9.32, 8.074, 6.505], [2.61, 7.685, 8.59], [4.846, 8.746, 6.261], [6.202, 2.205, 7.52], [6.778, 5.261, 6.722], [10.433, 7.4, 17.517], [9.443, 6.507, 6.876], [0.004, 1.485, 9.851], [6.56, 1.465, 12.168], [1.699, 2.822, 7.712], [9.465, 6.393, 8.508], [7.808, 2.2, 5.47], [0.936, 7.975, 11.087], [5.913, 6.768, 10.984], [3.26, 8.761, 6.038], [10.176, 4.167, 10.06], [5.09, 1.649, 5.205], [9.194, 1.832, 6.246], [2.834, 1.527, 9.719], [3.345, 9.227, 11.963], [9.324, 9.931, 8.399], [8.364, 5.956, 10.886], [3.969, 6.852, 8.904], [2.619, 8.9, 7.515], [6.53, 4.688, 8.222], [10.312, 9.003, 11.563], [5.545, 2.698, 11.731], [3.077, 2.262, 8.348], [6.088, 8.315, 7.167], [6.265, 6.781, 6.677], [9.701, 5.739, 10.016], [1.375, 2.617, 11.636], [3.602, 1.123, 5.69], [4.019, 2.177, 11.91], [8.343, 5.433, 6.377], [1.749, 6.509, 7.878], [8.585, 0.155, 12.84], [0.92, 7.351, 18.874], [5.746, 3.326, 8.599], [9.217, 0.893, 9.074], [5.081, 7.628, 9.915], [5.972, 8.356, 8.8], [3.092, 10.142, 5.187], [4.138, 3.494, 8.448], [3.071, 10.084, 17.029], [0.176, 7.891, 22.789], [0.225, 9.642, 24.744], [6.526, 7.894, 18.894], [1.591, 9.64, 23.269], [1.056, 9.654, 21.204], [0.402, 10.022, 14.296], [6.84, 2.634, 23.287], [5.482, 7.886, 20.66], [5.428, 0.888, 22.799], [7.804, 1.897, 16.328], [1.268, 2.69, 21.134], [9.431, 4.384, 24.38], [8.185, 0.986, 19.797], [8.283, 9.638, 24.809], [5.274, 4.616, 20.722], [6.811, 2.141, 18.099], [7.951, 4.383, 23.001], [9.146, 2.888, 20.832], [6.839, 6.134, 23.287], [3.026, 9.638, 24.803], [8.285, 6.138, 24.809], [1.59, 2.639, 23.266], [4.113, 9.377, 20.801], [5.131, 0.488, 20.681], [4.11, 6.358, 20.599], [7.536, 3.824, 15.697], [6.843, 9.636, 23.283], [10.104, 5.893, 16.978], [0.679, 1.047, 19.107], [5.469, 2.634, 24.76], [5.424, 4.383, 22.801], [1.589, 6.14, 23.269], [2.706, 7.891, 22.985], [8.973, 7.981, 17.948], [7.954, 7.886, 22.996], [9.43, 7.886, 24.379], [0.059, 7.846, 20.71], [3.245, 6.214, 14.495], [5.425, 7.879, 22.8], [8.284, 2.633, 24.813], [9.432, 0.887, 24.378], [5.47, 6.132, 24.76], [7.824, 9.547, 18.834], [0.174, 4.389, 22.788], [2.606, 6.025, 19.307], [9.821, 2.322, 16.165], [5.67, 10.311, 18.64], [0.227, 2.64, 24.745], [10.369, 4.535, 20.726], [1.007, 4.467, 19.028], [4.173, 4.388, 24.381], [5.469, 9.636, 24.75], [2.226, 2.56, 19.335], [9.365, 6.203, 20.568], [2.708, 0.888, 22.983], [1.439, 6.114, 21.1], [4.173, 7.887, 24.381], [6.521, 6.152, 21.243], [3.776, 1.498, 19.738], [10.186, 0.712, 20.736], [2.704, 4.392, 22.985], [0.226, 6.138, 24.746], [6.263, 4.74, 14.511], [0.179, 0.894, 22.787], [4.174, 0.886, 24.38], [4.335, 3.783, 15.297], [6.363, 2.666, 21.004], [7.956, 0.886, 22.993], [0.221, 3.887, 17.043], [3.027, 2.639, 24.796], [3.027, 6.141, 24.8], [9.146, 2.53, 11.838], [8.431, 8.815, 14.753], [8.967, 3.68, 18.411], [7.142, 6.019, 13.3], [6.694, 0.971, 15.129], [7.44, 6.002, 17.535], [4.477, 9.237, 17.656], [2.202, 8.039, 12.183], [6.407, 9.708, 13.826], [3.011, 4.888, 15.602], [7.705, 2.826, 19.505], [5.294, 8.792, 16.21], [2.123, 8.321, 14.669], [3.556, 4.183, 19.629], [1.359, 4.286, 15.296], [4.053, 9.272, 13.408], [0.472, 0.379, 16.828], [6.705, 9.586, 21.086], [9.626, 8.994, 13.46], [0.048, 7.505, 13.721], [0.723, 8.396, 16.541], [6.644, 4.465, 19.265], [2.851, 5.555, 17.256], [8.592, 0.15, 17.31], [9.304, 9.352, 20.207], [3.776, 7.793, 18.459]]}, "structure_after_r2SCAN": {"cell_angstrom": [10.5, 10.5, 30.0], "elements": "O Si Si O O Si Si O O Si O O O O O O Si Si O O O O O Si O O O O O Si O O Si Si Si O O O O O Si O Si O O Si O Si O O O O O O Si Si Si O Si O Si O O O O O Si Si Si O O O O O O O Hf O O Hf Hf O Hf O Hf O O Hf O O O Hf O O Hf O Hf O O Hf O O O O Hf O O O Hf Hf O O O Hf O Hf O Hf O O O Hf O Hf O Hf O O O Hf O O Hf O O Hf O Hf O O O Hf O O O O O O O La Mo O La Mo Mo O La O O O La O Mo O O O O O O O", "tags": "01110110100100100000110011110000010110001101001101000110001101001101100012212112121121211212222111121122221221122221211121122112121112212211212211111111111111111111111111", "positions_angstrom": [[3.617, 1.126, 7.321], [10.439, 2.756, 10.857], [8.134, 1.236, 11.743], [8.043, 0.812, 10.178], [2.63, 7.328, 5.494], [7.32, 6.69, 11.84], [2.617, 1.596, 11.284], [6.095, 4.151, 5.731], [7.783, 8.199, 12.197], [1.507, 3.139, 6.117], [9.418, 0.23, 5.948], [1.753, 8.387, 9.75], [2.141, 4.634, 5.878], [0.182, 6.115, 5.94], [5.964, 2.965, 10.159], [10.441, 2.784, 5.785], [6.279, 2.517, 5.922], [1.749, 6.162, 6.27], [7.219, 9.412, 6.8], [8.988, 1.961, 7.871], [5.772, 5.931, 15.923], [1.543, 2.422, 17.195], [2.459, 2.173, 5.22], [8.832, 9.543, 6.901], [5.618, 3.881, 12.692], [2.427, 0.059, 11.751], [0.383, 6.468, 10.789], [4.333, 8.824, 10.758], [9.32, 8.074, 6.505], [2.61, 7.685, 8.59], [4.846, 8.746, 6.261], [6.202, 2.205, 7.52], [6.778, 5.261, 6.722], [10.211, 7.251, 17.341], [9.443, 6.507, 6.876], [0.001, 1.47, 9.859], [6.563, 1.479, 12.159], [1.699, 2.822, 7.712], [9.465, 6.393, 8.508], [7.808, 2.2, 5.47], [0.894, 7.962, 11.048], [5.896, 6.747, 10.966], [3.26, 8.761, 6.038], [10.177, 4.144, 10.049], [5.09, 1.649, 5.205], [9.194, 1.832, 6.246], [2.822, 1.515, 9.708], [3.286, 9.201, 11.932], [9.324, 9.931, 8.399], [8.339, 5.881, 10.863], [3.969, 6.852, 8.904], [2.619, 8.9, 7.515], [6.53, 4.688, 8.222], [10.275, 9.0, 11.507], [5.515, 2.667, 11.698], [3.077, 2.262, 8.348], [6.088, 8.315, 7.167], [6.265, 6.781, 6.677], [9.688, 5.708, 9.996], [1.379, 2.608, 11.637], [3.602, 1.123, 5.69], [4.015, 2.088, 11.896], [8.343, 5.433, 6.377], [1.749, 6.509, 7.878], [8.549, 0.12, 12.812], [0.65, 7.17, 18.723], [5.746, 3.326, 8.599], [9.215, 0.891, 9.068], [5.075, 7.624, 9.904], [5.972, 8.356, 8.8], [3.092, 10.142, 5.187], [4.138, 3.494, 8.448], [2.819, 9.919, 16.956], [-0.182, 7.685, 22.618], [-0.133, 9.436, 24.573], [6.245, 7.753, 18.717], [1.233, 9.434, 23.098], [0.737, 9.44, 21.035], [0.392, 9.935, 14.215], [6.482, 2.428, 23.116], [5.172, 7.694, 20.474], [5.07, 0.682, 22.628], [7.601, 1.762, 16.188], [0.954, 2.518, 20.96], [9.073, 4.179, 24.208], [7.891, 0.793, 19.648], [7.926, 9.432, 24.638], [4.953, 4.413, 20.567], [6.65, 2.053, 17.931], [7.593, 4.178, 22.83], [8.813, 2.647, 20.808], [6.482, 5.929, 23.116], [2.668, 9.432, 24.632], [7.927, 5.932, 24.638], [1.232, 2.434, 23.095], [3.842, 9.22, 20.544], [4.898, 0.319, 20.5], [3.795, 6.165, 20.471], [7.393, 3.745, 15.655], [6.485, 9.43, 23.112], [9.909, 5.739, 16.807], [0.398, 0.877, 18.958], [5.112, 2.428, 24.589], [5.066, 4.177, 22.63], [1.232, 5.934, 23.098], [2.348, 7.685, 22.814], [8.746, 7.82, 17.776], [7.596, 7.68, 22.825], [9.072, 7.681, 24.208], [-0.274, 7.631, 20.533], [3.077, 6.079, 14.359], [5.067, 7.673, 22.629], [7.926, 2.428, 24.642], [9.074, 0.681, 24.207], [5.112, 5.926, 24.589], [7.565, 9.391, 18.631], [-0.184, 4.183, 22.616], [2.322, 5.847, 19.158], [9.611, 2.211, 16.067], [5.453, 10.2, 18.457], [-0.131, 2.434, 24.574], [10.04, 4.305, 20.49], [0.78, 4.283, 18.847], [3.815, 4.182, 24.21], [5.111, 9.43, 24.579], [1.953, 2.377, 19.186], [9.043, 5.99, 20.371], [2.35, 0.682, 22.812], [1.1, 5.9, 20.933], [3.815, 7.681, 24.21], [6.197, 5.956, 21.068], [3.517, 1.366, 19.651], [9.882, 0.508, 20.567], [2.346, 4.186, 22.814], [-0.132, 5.932, 24.574], [6.161, 4.693, 14.449], [-0.179, 0.688, 22.616], [3.816, 0.681, 24.209], [4.233, 3.682, 15.186], [6.06, 2.457, 20.867], [7.599, 0.68, 22.822], [0.077, 3.753, 16.843], [2.669, 2.433, 24.625], [2.669, 5.935, 24.629], [9.156, 2.513, 11.85], [8.374, 8.792, 14.682], [8.795, 3.627, 18.507], [7.106, 5.98, 13.276], [6.466, 0.891, 14.982], [7.272, 5.798, 17.501], [4.238, 9.062, 17.551], [2.157, 8.005, 12.145], [6.342, 9.614, 13.686], [2.861, 4.735, 15.449], [7.452, 2.661, 19.423], [5.002, 8.643, 16.072], [2.078, 8.232, 14.62], [3.274, 4.01, 19.454], [1.223, 4.082, 15.125], [3.98, 9.221, 13.382], [0.275, 0.238, 16.656], [6.4, 9.373, 20.949], [9.578, 8.925, 13.389], [-0.026, 7.427, 13.636], [0.532, 8.249, 16.406], [6.346, 4.248, 19.148], [2.616, 5.394, 17.099], [8.355, 0.01, 17.141], [8.996, 9.158, 20.037], [3.532, 7.591, 18.321]]}, "run_times": ["melt and quench of 2 cells with the learned potential PET-MAD, 64 runs (170 atoms): 2,538 to 6,444 s each on 4 vCPUs (AMD EPYC, Intel Xeon).", "r²SCAN relaxation, 128 runs (170 atoms): 143 to 1,009 s each on 16 vCPUs (AMD EPYC, Intel Xeon).", "HSE06 single point, 4 runs (170 atoms): 505 to 1,265 s each on 16 vCPUs (AMD EPYC, Intel Xeon)."]}